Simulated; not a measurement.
{"material": "A free film of polar orthorhombic (Pca2₁) HfO2 with (100) faces, 6 layers of cations thick, in a 2×1 cell, at its crystal's own lattice, bare", "series": ["A free film of polar orthorhombic (Pca2₁) HfO2 with (100) faces, 6 layers of cations thick, at its crystal's own lattice, bare. What changes is the cell, in which a larger one allows more reconstructions.", "A free film of a compound in the phase polar orthorhombic (Pca2₁) with (100) faces, 6 layers of cations thick, in a 2×1 cell, at its crystal's own lattice, bare. What changes is the compound."], "method": "Plane-wave PAW DFT in VASP 6.6.1, with static nuclei and a 600 eV cutoff, on a neutral periodic film of Hf24O48 with 14 Å of vacuum and a dipole correction. It was cut from the crystal's r²SCAN+rVV10 structure (indexed on a cell of 5.225, 5.015 and 5.038 Å at 90.0°, 90.0° and 90.0°), with a face of 10.029 × 5.038 Å at 90.0°. Energies are on a 1×2 k-mesh that is shifted off Γ. Levels are on a 1×2 one with Γ, which can miss a band's edge, and so are HSE06's energies, as differences from r²SCAN+rVV10's. One-shot HSE06 is HSE06's energy and levels on r²SCAN+rVV10's orbitals, without self-consistency. There is no vibrational energy, substrate or electrode. The learned potential PET-MAD, with an electrostatic term of ours, relaxed 282 arrangements of a face on 1 cut between the layers of cations, with the inside held, and then 26 whole films. It also relaxed 3 starts made from the forms that like films take at another thickness or strain, in a smaller cell or in a like compound. With steps from PET-MAD, r²SCAN+rVV10 relaxed 2 structures, and this is the lowest that keeps the phase. The others ended +0.06 eV from it. No larger cell was searched, and no other phase unless this film or a like one fell into it. Every atom was free, with no symmetry. The other functionals' values are single points on that structure and on its crystal's. By our own marks, a film keeps its phase if at most a twentieth of its middle layers' bonds break, as few are new, and as vectors they lie within 0.35 Å of the crystal's on average. A bond that moves by over 1.2 Å counts as broken.", "known_errors": ["r²SCAN+rVV10's bare surface energies, as means over Wulff shapes, against 17 measured on oxides, nearly all by calorimetry on powders: 28% off on average (our mark is 25%), and 7 are too large in size; the changes between them are 79% off (mark 50%), and 37 of 49 go the right way. This missed our marks. The measurements disagree too: monoclinic ZrO2 has 3.45 J/m² by its heat of solution (Radha et al., 2009), and 1.93 by that of adsorbing water (Drazin and Castro, 2015).", "r²SCAN+rVV10's shifts of the outer atoms, against 18 from diffraction on TiO2, Al2O3, MgO and ZnO: 64% off on average (our mark is 40%), and 12 are too large in size; 16 of 18 have the right sign. This missed our marks.", "The crystals' ionisation energies in HSE06, one-shot or self-consistent, against 9 from photoemission on oxides and GaN: 7% off on average (our mark is 10%), and 3 are too large in size; the changes between them are 71% off (mark 50%), and 24 of 27 go the right way. This missed our marks.", "A search with twice the effort, from another seed, found a lower form, by over 0.02 J/m², in 0 of 40 bare films that keep their phase. The largest gain was 0.00 J/m², or 0% of their mean surface energy.", "The records give the forms so found, but a film with no such start may have missed as much.", "In PBEsol, Quantum ESPRESSO's energies for each area differ from VASP's by 1.1% on average, in 82 of our bare films.", "On average over the 348 of our bare HfO2 films that had both, one-shot HSE06 differs from self-consistent HSE06 by 0.3% in the energy for each area, +0.05 eV (+0.6%) in the ionisation energy and +0.13 eV (+2.5%) in the gap.", "Another code, our DFT code, with its own PAW files, puts the polar, antipolar and tetragonal crystals' r²SCAN+rVV10 energies over the monoclinic's within 2.1 meV per cation of VASP's, and within 3.5%."], "doubts": ["Some of these results are doubtful; see the notes after them."], "thickness_at_the_crystal's_density_nm": 1.57, "r²SCAN+rVV10_phase": "Of the 84 bonds that its middle has as cut, it has broken 0, and it has made 0 new. As vectors they lie 0.11 Å from the crystal's. The coordination there is 6.5. So it keeps its phase.", "energies": {"about": "The film's energy over that of its crystal, for the area of its two faces, so it's their mean.", "surface_energy_J_per_m2": {"r²SCAN+rVV10": 1.986, "r²SCAN": 1.701, "PBEsol": 1.633, "LDA": 1.913, "one-shot HSE06": 1.53, "HSE06": 1.524, "spread_as_percent_of_the_main_value": 23}, "the_compound's_usual_phase": "monoclinic (P2₁/c)", "the_film's_energy_over_that_phase's_crystal_meV_per_cation": {"r²SCAN+rVV10": 566.8, "r²SCAN": 508.8, "PBEsol": 489.2, "LDA": 551.4, "one-shot HSE06": 474.1, "HSE06": 473.0}, "its_own_crystal's_part_of_that_meV_per_cation": {"r²SCAN+rVV10": 44.8, "r²SCAN": 61.7, "PBEsol": 60.0, "LDA": 48.6, "one-shot HSE06": 71.9, "HSE06": 72.4}}, "r²SCAN+rVV10_stress": {"about": "The film's stress beyond its crystal's, as the mean of its two faces. It's positive where a face would shrink, and x is along the cell's first axis.", "surface_stress_N_per_m": {"xx": 1.31, "yy": 1.11, "xy": -5.86}}, "r²SCAN+rVV10_polarisation": {"cations'_mean_shift_against_the_anions_along_x_y_and_the_normal_A": {"in_the_crystal": [0.0, -0.287, 0.0], "in_the_film's_middle": [0.007, -0.248, 0.0]}, "about_that_shift": "The film's is the crystal's, plus the mean change in each middle cation's offset from the centre of the 8 anions that are its nearest in the unstrained crystal.", "that_shift_in_the_middle_along_the_crystal's_as_percent_of_it": 86}, "levels_eV": {"the_top's_vacuum_over_the_bottom's": {"r²SCAN+rVV10": 0.0, "r²SCAN": 0.0, "PBEsol": 0.0, "LDA": 0.0, "HSE06": 0.0}, "about_the_edges": "Against the vacuum beside each face. The film's own edges are its last filled and first empty levels, wherever in the film they lie. The crystal's edges are those of the bulk, placed by the mean potential at the middle layers' cations, so they leave out surface states and confinement.", "the_film's_own_edges": {"r²SCAN+rVV10": {"top": {"ionisation_energy": 7.67, "electron_affinity": 3.37}, "bottom": {"ionisation_energy": 7.67, "electron_affinity": 3.37}, "gap": 4.29}, "one-shot HSE06": {"top": {"ionisation_energy": 8.44, "electron_affinity": 2.9}, "bottom": {"ionisation_energy": 8.44, "electron_affinity": 2.9}, "gap": 5.54}, "HSE06": {"top": {"ionisation_energy": 8.39, "electron_affinity": 2.97}, "bottom": {"ionisation_energy": 8.39, "electron_affinity": 2.97}, "gap": 5.42}}, "the_crystal's_edges": {"r²SCAN+rVV10": {"top": {"ionisation_energy": 8.03, "electron_affinity": 3.04}, "bottom": {"ionisation_energy": 8.04, "electron_affinity": 3.04}, "gap": 4.99}, "one-shot HSE06": {"top": {"ionisation_energy": 8.79, "electron_affinity": 2.55}, "bottom": {"ionisation_energy": 8.79, "electron_affinity": 2.55}, "gap": 6.24}, "HSE06": {"top": {"ionisation_energy": 8.78, "electron_affinity": 2.64}, "bottom": {"ionisation_energy": 8.79, "electron_affinity": 2.64}, "gap": 6.15}}}, "r²SCAN+rVV10_structure": {"about": "Coordinations are Hoppe's effective ones, with their weighted bond lengths. An anion's charge is Bader's, with its hydrogens'. A face's anions are those down to 1.2 Å under its outer layer of cations.", "space_group_within_0.05_A": "Pc", "its_cut_leaves_two_like_faces": true, "the_crystal": {"coordination": 6.8, "bond_A": 2.131, "bader_charge_e": 2.66, "anions": ["8 O on 3 cations at 2.10 Å, -1.32 e", "8 O on 4 cations at 2.17 Å, -1.34 e"]}, "layers_of_cations_from_the_top": {"coordination": [4.9, 6.2, 6.5, 6.5, 6.2, 4.9], "bond_A": [2.046, 2.108, 2.121, 2.121, 2.108, 2.046], "bader_charge_e": [2.59, 2.65, 2.66, 2.66, 2.65, 2.59]}, "spacings_between_them_A": [2.649, 2.637, 2.629, 2.638, 2.65], "their_changes_from_the_crystal's_percent": [1.4, 1.0, 0.6, 1.0, 1.4], "each_face's_anions_and_any_foreign_ones_inside": {"top": ["4 O on 2 cations at 2.01 Å, -1.27 e", "2 O on 3 cations at 2.07 Å, -1.30 e", "2 O on 4 cations at 2.22 Å, -1.34 e"], "bottom": ["4 O on 2 cations at 2.01 Å, -1.27 e", "2 O on 3 cations at 2.07 Å, -1.30 e", "2 O on 4 cations at 2.22 Å, -1.34 e"]}, "cell_A": [[10.029, 0.0, 0.0], [0.0, 5.038, 0.0], [0.0, 0.0, 29.2]], "fractional_positions": {"O": "0.2487 0.9987 0.7611; 0.7487 0.9987 0.7611; 0.5043 0.5331 0.7546; 0.0043 0.5331 0.7546; 0.4794 0.0741 0.6992; 0.9794 0.0741 0.6992; 0.2414 0.5033 0.6912; 0.7414 0.5033 0.6912; 0.2392 0.0063 0.6724; 0.7392 0.0063 0.6724; 0.4764 0.5895 0.6615; 0.9764 0.5895 0.6615; 0.0317 0.1028 0.6095; 0.5317 0.1028 0.6095; 0.2671 0.5075 0.5966; 0.7671 0.5075 0.5966; 0.2684 0.0089 0.5843; 0.7684 0.0089 0.5843; 0.0325 0.6073 0.5701; 0.5325 0.6073 0.5701; 0.9694 0.1095 0.5200; 0.4694 0.1095 0.5200; 0.2340 0.5092 0.5052; 0.7340 0.5092 0.5052; 0.2340 0.0092 0.4948; 0.7340 0.0092 0.4948; 0.4694 0.6094 0.4800; 0.9694 0.6094 0.4800; 0.0326 0.1070 0.4299; 0.5326 0.1070 0.4299; 0.2685 0.5086 0.4157; 0.7685 0.5086 0.4157; 0.2671 0.0071 0.4033; 0.7671 0.0071 0.4033; 0.0317 0.6024 0.3905; 0.5317 0.6024 0.3905; 0.4765 0.0887 0.3385; 0.9765 0.0887 0.3385; 0.2393 0.5053 0.3276; 0.7393 0.5053 0.3276; 0.2415 0.0022 0.3088; 0.7415 0.0022 0.3088; 0.4796 0.5731 0.3009; 0.9796 0.5731 0.3009; 0.0044 0.0319 0.2454; 0.5044 0.0319 0.2454; 0.2487 0.4975 0.2389; 0.7487 0.4975 0.2389", "Hf": "0.1304 0.2527 0.7291; 0.6304 0.2527 0.7291; 0.3723 0.7661 0.7230; 0.8723 0.7661 0.7230; 0.3702 0.2575 0.6407; 0.8702 0.2575 0.6407; 0.6322 0.7611 0.6300; 0.1322 0.7611 0.6300; 0.1342 0.2580 0.5505; 0.6342 0.2580 0.5505; 0.3689 0.7595 0.5395; 0.8689 0.7595 0.5395; 0.3689 0.2594 0.4605; 0.8689 0.2594 0.4605; 0.1342 0.7578 0.4495; 0.6342 0.7578 0.4495; 0.1322 0.2607 0.3700; 0.6322 0.2607 0.3700; 0.3702 0.7569 0.3593; 0.8702 0.7569 0.3593; 0.8724 0.2651 0.2770; 0.3724 0.2651 0.2770; 0.1305 0.7516 0.2709; 0.6305 0.7516 0.2709"}}, "notes_on_the_results": {"doubts": ["It isn't the lowest form, as in the face's smallest cell a film that we count as having left this phase lies 0.06 J/m² lower in r²SCAN+rVV10."]}, "run_times": ["a crystal's r²SCAN+rVV10 relaxation in VASP, with steps from PET-MAD (12 atoms): 430 s on 8 vCPUs (AMD EPYC).", "a search of the faces with the learned potential PET-MAD, 4 runs (36 to 72 atoms): 100 to 340 s each on 16 vCPUs (AMD EPYC, Intel Xeon).", "a film's r²SCAN+rVV10 relaxation in VASP, with steps from PET-MAD, 4 runs (36 to 72 atoms): 567 to 981 s each on 16 vCPUs (AMD EPYC, Intel Xeon).", "relaxations with the learned potential PET-MAD, 3 runs (36 to 72 atoms): 35 to 57 s each on 8 vCPUs (AMD EPYC, Intel Xeon).", "a film's single points in VASP, in r²SCAN+rVV10, r²SCAN, PBEsol and the LDA, with Bader's charges by critic2 (72 atoms): 2,145 s on 16 vCPUs (AMD EPYC).", "a film's one-shot HSE06 single point in VASP, after one in r²SCAN+rVV10 (72 atoms): 924 s on 16 vCPUs (AMD EPYC).", "a film's HSE06 single point in VASP, after one in r²SCAN+rVV10 (72 atoms): 5,346 s on 32 vCPUs (Intel Xeon).", "a crystal's single points in VASP, in r²SCAN+rVV10, r²SCAN, PBEsol and the LDA, with Bader's charges by critic2, 2 runs (12 to 24 atoms): 257 to 381 s each on 8 vCPUs (AMD EPYC).", "a crystal's one-shot HSE06 single point in VASP, after one in r²SCAN+rVV10, 3 runs (12 to 24 atoms): 124 to 158 s each on 8 vCPUs (AMD EPYC).", "a crystal's HSE06 single point in VASP, after one in r²SCAN+rVV10, 3 runs (12 to 24 atoms): 583 to 1,176 s each on 32 vCPUs (AMD EPYC).", "a crystal's r²SCAN+rVV10 relaxation in VASP, with steps from PET-MAD (12 atoms): 473 s on 16 vCPUs (AMD EPYC).", "a crystal's single points in VASP, in r²SCAN+rVV10, r²SCAN, PBEsol and the LDA, with Bader's charges by critic2 (12 atoms): 176 s on 16 vCPUs (AMD EPYC)."]}